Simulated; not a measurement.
{"formula": "Bi2Mo3O12", "space_group": "P2_1/c", "property": "point defect", "of": {"defect": "Bi on Mo's site", "site": ["Mo", "4e", 0.0435, 0.6139, 0.4191]}, "method": {"name": "HSE06 supercell at one k-point, with the atoms held where r²SCAN left them after a search in PBEsol, and corrected for its size", "program": "VASP 6.6.1, with our DFT code for the band gap and the permittivities, and pydefect 0.10.1 for the correction", "known_error": "This sort of defect wasn't checked systematically, but donors' levels deeper than 0.1 eV were 0.3 eV from measured ones on average, and anion vacancies' 0.5 eV; it binds localised holes less deeply than our study in r²SCAN, by up to 2 eV in the widest gaps."}, "notes": ["This Bi has no valence electron left to give once the defect's charge is −1, so at +1 the further holes are on the host's atoms, some of which may have formed a new bond. Only the nearest neighbours are listed, so longer bonds may be left out.", "In such a compound of Bi and Mo, HSE06's gap may be too wide as well as too narrow, and the levels' depths err with it.", "The remaining notes are on the crystal's structure and ground state.", "With spin–orbit coupling a gap in r²SCAN is usually too narrow, so it needn't be nearer the real one than the gap without."], "caution": "Some of these results are doubtful; see the notes after them.", "structure": {"cell": {"a": 7.709, "b": 11.463, "c": 11.951, "beta": 114.61}, "sites": [["Bi", "4e", 0.09, 0.1294, 0.4181], ["Bi", "4e", 0.2634, 0.6329, 0.7562], ["Mo", "4e", 0.0435, 0.6139, 0.4191], ["Mo", "4e", 0.2601, 0.1321, 0.8006], ["Mo", "4e", 0.4241, 0.6501, 0.1073], ["O", "4e", 0.0444, 0.2087, 0.8007], ["O", "4e", 0.0606, 0.0542, 0.2394], ["O", "4e", 0.1276, 0.2108, 0.0783], ["O", "4e", 0.1345, 0.5493, 0.5777], ["O", "4e", 0.1564, 0.0584, 0.6603], ["O", "4e", 0.2219, 0.6962, 0.1489], ["O", "4e", 0.2319, 0.7043, 0.4328], ["O", "4e", 0.2962, 0.5606, 0.9791], ["O", "4e", 0.3035, 0.0289, 0.9111], ["O", "4e", 0.3754, 0.2069, 0.4284], ["O", "4e", 0.4568, 0.0503, 0.2799], ["O", "4e", 0.4881, 0.185, 0.7973]], "relaxed_in": "r²SCAN", "starting_structure": "a calculated one from the Materials Project"}, "values": {"host_band_gap_eV": 3.68, "stable_charges": null, "transition_levels": [{"charges": "+2/+1", "above_valence_band_eV": null, "below_conduction_band_eV": null}, {"charges": "+1/-1", "above_valence_band_eV": null, "below_conduction_band_eV": null}]}, "ground_state": {"method": "r²SCAN", "program": "our DFT code", "energy_above_hull_meV_per_atom": 0, "magnetic_order": "none"}, "notes_on_the_results": {"notes": ["Charges from +3 to −1 were calculated, in a supercell of 136 atoms whose images lie 12.0 Å apart. There, at one mean-value k-point, away from Γ, VASP relaxed 15 defect structures with PBEsol, and then, with r²SCAN, the best at each charge that the defect held. A relaxation stops, often at its first step in the second functional, once it is predicted to gain under 4 meV more in the first or 8 meV in the second, and that gain is counted. One that runs out of steps may have up to 50 meV left. The size correction (after Kumagai and Oba) uses a static permittivity of 18 to 37 by axis. Of three sites it is on the one that is lowest at a charge of −1, by 0.11 and 0.15 eV in PBEsol. Its other charges were started only there, and on another site its levels may differ.", "VASP then ran HSE06 on four of the defect's structures and on the perfect cell, with the atoms held. Those are the states that were stable in r²SCAN or might become so, and the hybrid hasn't tested any other charge. The valence-band top is the perfect cell's highest level, moved by r²SCAN's step from its k-point to the true top, and the gap of 3.7 eV is HSE06's by our DFT code. These values leave out spin–orbit coupling, which narrows the ground state's gap by 0.17 eV.", "The study in r²SCAN has these doubts. The closed shell at a charge of +1 came out unstable beside a stable open one, from whose structure it wasn't started. So a lower form or spin of it may have been missed, and its energy and levels aren't settled. A separate search, for the crystal's doping limits, found this defect lower, with a formation energy at the valence-band top of 7.18 eV at a charge of −2 and 8.99 eV at −3, though perhaps on another site. So a stable charge or a level may be missing or wrong here. Whether the perfect crystal traps a hole as deeply isn't known. The hybrid ran only on its structures, so a level beside a charge of +1 isn't settled here either.", "As the Fermi level rises through the gap, the defect's charge seems to go from +2 to +1, then −1. (+2/+1) isn't settled, and came out 0.66 eV above the valence-band top and 3.02 eV below the conduction-band bottom. (+1/−1) isn't settled, and came out 0.71 eV above the valence-band top and 2.98 eV below the conduction-band bottom. It takes more than one electron at once, but there the charge 0 lies 0.01 eV higher, so near that a negative U isn't shown.", "Counting from the valence-band top, the study from r²SCAN's energies, in the same gap, has (+2/0) unsettled at 0.43 eV; (0/−1) at 0.90 eV. That study's energy at a charge of 0 isn't plain r²SCAN's, whose self-interaction tends to spread a carrier. The trapped hole's energy is taken from its orbital, as calculated in the same structure without that carrier. Not all of that study's levels are settled.", "At a charge of −1, it has 5 O at 2.04 to 2.49 Å, where Mo had 5 O at 1.73 to 2.33 Å. At a charge of +1, it has 6 O at 2.01 to 2.18 Å, where Mo had 5 O at 1.73 to 2.33 Å, and lies 0.6 Å off the site, and one O atom has moved 1.0 Å off its site. At a charge of +2, with one unpaired electron and 91% of the atoms' spin on two O, it has 6 O at 1.98 to 2.30 Å, where Mo had 5 O at 1.73 to 2.33 Å, and lies 0.8 Å off the site, and one O atom has moved 1.4 Å off its site.", "At a charge of 0, HSE06 leaves a force of 1.4 eV/Å, net of any in the perfect cell, on an atom of a localised state that misses being stable by 0.01 eV, so that state might gain up to some tenths of an eV by relaxing. With self-interaction taken out, the study in r²SCAN traps a hole 0.90 eV from the valence-band top, at a charge of 0. Methods can differ by half an eV or more on such a carrier, even on one structure.", "Another form of this crystal is 1 meV per atom lower, so this one may be unstable to a distortion that this supercell can't hold.", "The remaining notes are on the crystal's structure and ground state.", "The ground state's band edges weren't searched for again with spin–orbit coupling, so its gap with that may be too wide.", "Without spin–orbit coupling, a wide gap in r²SCAN of an oxide of Bi is typically within about 10% of the measured edge of absorption."]}, "run_times": {"this_property": ["Our DFT code, r²SCAN single point (68 atoms, 12 k-points): 19 s on 16 vCPUs (AMD EPYC).", "Our DFT code, HSE06 single point with band energies (68 atoms, 6 k-points, bands at 3 k-points): 7.0 min on 32 vCPUs (AMD EPYC).", "Our DFT code, r²SCAN single point with band energies (68 atoms, 24 k-points, bands at 4 k-points): 31 s on 16 vCPUs (AMD EPYC).", "Our DFT code, r²SCAN DFPT Γ-point phonons, permittivity and Born charges with their ground state (68 atoms, 20 k-points, further k-points of its own for the field's response): 13 min on 16 vCPUs (AMD EPYC).", "pydefect, finite-size charge corrections, 26 runs: 2 to 15 s each on 4 vCPUs, summing to 1.8 min.", "Its runs, timed or not, include those on the perfect crystal, and the semilocal search for the defect's structures."]}}